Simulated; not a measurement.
{"formula": "Sn2O3", "space_group": "C2/m", "property": "refractive index and optical absorption", "method": {"name": "r²SCAN+rVV10 by independent particles, moved to HSE06's gap, without excitons, local fields, phonons or spin–orbit coupling", "program": "dft", "known_error": "In our tests on 54 crystals with direct gaps over 1.2 eV, it missed the refractive index measured below the gap by 3% on average, while Abbe numbers were about a quarter too high, and absorption near the edge was often only half the measured."}, "notes": ["Local fields would lower the index and the absorption most for light polarised perpendicular to its layers. In our tests on four layered semiconductors, that index less the one within the layers was 0.2 to 0.6 too high, so a large birefringence may be half the real one, and a small one many times too small or of the wrong sign.", "The onsets share the error of HSE06's gap. In our tests on 31 oxides and halides of Zn, Cd, Ga, In, Ge, Sn or Sb, HSE06's gap was nearly always narrower than the measured one, by 0.55 eV on average.", "Coordinates of k are in the reciprocal axes of the conventional cell.", "The remaining notes are on the crystal's structure and ground state.", "The gap in r²SCAN+rVV10 is typically 20 to 30% too narrow, by our tests."], "caution": "The crystal's structure or ground state is in some doubt; see the notes after the results.", "values": {"refractive_index_at_long_wavelengths": 2.28, "electronic_permittivity": 5.22, "refractive_index_at_589_nm": 2.55, "refractive_index_at_589_nm_by_polarisation": {"at 7° from c": 2.11, "nearly perpendicular to the bc plane": 2.54, "along b": 2.93}, "birefringence_at_long_wavelengths": 0.469, "birefringence_at_589_nm": 0.814, "abbe_number": null, "onset_of_direct_absorption_at_1_per_μm_eV": 2.62, "onset_above_band_gap_eV": 0.6, "onset_of_direct_absorption_at_10_per_μm_eV": 2.7, "direct_absorption_at_589_nm_per_μm": 0, "efficiency_of_an_ideal_solar_cell_0.5_μm_thick_by_direct_absorption_percent": 7.5}, "structure": {"cell": {"a": 14.534, "b": 3.213, "c": 7.874, "beta": 121.63}, "sites": [["Sn", "4i", 0.1198, 0, 0.359], ["Sn", "4i", 0.3504, 0, 0.1784], ["O", "4i", 0.1342, 0, 0.6418], ["O", "4i", 0.1802, 0, 0.0165], ["O", "4i", 0.4898, 0, 0.7292]], "relaxed_in": "r²SCAN+rVV10", "starting_structure": "a calculated one from the Alexandria database"}, "ground_state": {"method": "r²SCAN+rVV10", "program": "dft", "energy_above_hull_meV_per_atom": 122, "magnetic_order": "none"}, "notes_on_the_results": {"notes": ["Every transition is moved up by 0.45 eV, which makes the least direct gap 2.62 eV, as in HSE06. The band gap in HSE06 is 2.02 eV, and without phonons nothing is absorbed between the two.", "The transition across r²SCAN+rVV10's least direct gap, at a point near k = (0, 0.4, 0.5), is allowed: its Kane energy 2|p|²/m is 2.36 eV, as a mean over polarisations.", "Some polarisation reaches 1 per μm at 2.62 eV, and at 3.18 eV all of them do, a spread of 0.56 eV. The first polarisation lies along b and the last at 4° from c, 90° apart.", "Up to 10 eV, the mean ε₂, smoothed, has peaks of 6.0 at 3.1 eV and 3.5 at 7.4 eV.", "The mean index rises by 0.4546 from 656 to 486 nm, for an Abbe number of 3.4, which doesn't count, since the crystal absorbs at or near those wavelengths.", "Sunlight (AM1.5G) offers 14.2 mA/cm² above the band gap of 2.02 eV, of which a film 500 nm thick on a mirror, with no reflection at its front, absorbs 4.8 by direct transitions. With only the radiative loss of a perfect absorber with that gap, a film's efficiency would be 7.5%. With so indirect a gap a real film also absorbs with a phonon's help, as silicon does, and could be far more efficient.", "The remaining notes are on the crystal's structure and ground state.", "Another structure of this formula, one from OQMD in space group R-3, lies 37 meV per atom below the crystal."]}, "run_times": {"this_property": ["HSE06 single point with band energies (10 atoms, 81 k-points, bands at 7 k-points): 20 s on 16 vCPUs (AMD EPYC).", "r²SCAN+rVV10 single point with independent-particle optics, 2 runs (10 atoms, 120 k-points): 18 s (1 k-point for the optics, 16 empty bands) and 4.0 min (33 empty bands) on 4 vCPUs (AMD EPYC).", "Together these used 23 vCPU-minutes."]}}